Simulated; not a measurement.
{"formula": "RhZn3", "space_group": "I4/mmm", "property": "orbital make-up of the electronic states", "method": {"name": "r²SCAN, with Löwdin's projections of the states", "program": "our DFT code", "known_error": "In our tests on 61 crystals, our DFT code and VASP agreed within 0.05 eV on a centre and 1 point on a share nine times in ten, but another choice of orbitals often changes a share by 10 to 60% of itself, and typically moves a centre by 0.1 eV, or by 0.3 for an early metal's d and 0.7 for a metal's p."}, "notes": ["Our DFT code projects the states on free atoms' orbitals, made orthogonal by Löwdin's method, and our own script averages over energy, so counts and shares are approximate.", "A shell's centre is the mean energy of the middle 80% of its filled states, over all its element's atoms, and its marks are the means around their 10% and 90% points. Its count includes its share of the bonds, so a formally empty shell has one too.", "In our tests against measurement (in arXiv:1505.05245 and arXiv:2007.11150), r²SCAN put the d states of Zn and Cd 1.6 to 3.2 eV too high.", "Energies are from the Fermi level, and states are counted down to −12 eV, or −17 for Zn 3d. A shell may have gaps between its marks, so its centre is a mean and needn't be a level. Weight in a distant band can pull a mark far out, and the centre too.", "Densities of states are of both spins, and are converged to about 5%, except beside narrow peaks and in dips. Those at the Fermi level are averaged over about 0.1 eV, so beside a steep edge they take in its tail."], "caution": "Some of these results are doubtful; see the notes after them.", "values": {"filled_shells": {"Rh 4d": {"electrons_per_atom": 8.9, "centre_eV": -2.58, "lower_mark_eV": -5.1, "upper_mark_eV": -1.1}, "Zn 3d": {"electrons_per_atom": 10.0, "centre_eV": -7.75, "lower_mark_eV": -8.4, "upper_mark_eV": -7.1}}, "states_at_the_fermi_level_per_eV_per_atom": 0.33, "mean_states_per_eV_per_atom_in_ranges_from_the_fermi_level": {"−1.5 to 0 eV": 0.39, "−0.3 to 0 eV": 0.29, "0 to 0.3 eV": 0.31, "0 to 1.5 eV": 0.3}, "shares_at_the_fermi_level_percent": {"Rh 4d": 38, "Zn 3d": 2, "the rest": 60}, "states_at_the_fermi_level_per_eV_per_atom_of_its_element": {"Rh 4d": 0.5, "Zn 3d": 0.009}}, "structure": {"cell": {"a": 3.735, "c": 15.408}, "sites": [["Rh", "4e", 0, 0, 0.121], ["Zn", "4c", 0, 0.5, 0], ["Zn", "4d", 0, 0.5, 0.25], ["Zn", "4e", 0, 0, 0.3727]], "relaxed_in": "r²SCAN", "starting_structure": "a calculated one from the Alexandria database"}, "ground_state": {"method": "r²SCAN", "program": "our DFT code", "energy_above_hull_meV_per_atom": 0, "magnetic_order": "none"}, "notes_on_the_results": {"notes": ["Within 1.5 eV of the Fermi level the density of states, per eV and atom and averaged over about 0.1 eV, is highest (0.66) at −1.20 eV. Within 1.5 eV of the Fermi level it is lowest (0.24) at the upper end of that range.", "The rest of the states lies in shells that aren't named, such as most elements' outer s, or in no orbital, as between the atoms. At the Fermi level it is so large that the named shells are a poor description. Most metals' empty p shells aren't projected on, so their neighbours' counts and shares take in part of that weight."]}, "run_times": {"this_property": ["Our DFT code, r²SCAN single point with density of states (8 atoms, 10×10×10 k-mesh, 18×18×18 k-mesh for the density of states): 17 s on 16 vCPUs (AMD EPYC)."]}}